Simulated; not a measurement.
{"formula": "Cs2AgCuCl4", "space_group": "Fddd", "property": "relaxed structure and formation energy", "method": {"name": "r²SCAN+rVV10", "program": "dft"}, "notes": ["A learned potential took the relaxation's first steps, and DFT finished it. No distortion of lower symmetry was looked for, except any that an order of spins or orbitals brings, so the crystal may be unstable against one.", "The hull is built from a list of measured and predicted phases of these elements, in the same method. Most of those were relaxed by a learned potential and then loosely by DFT, which in a few left the potential's cell as it was.", "In our tests the cohesive energies of 22 transition metals missed by 0.4 eV per atom on average, and a compound carries its elements' errors in proportion.", "The formation energy is relative to bcc Cs, fcc Ag, fcc Cu and Cl₂ molecules.", "Our list of phases has no other structure of this formula, so none was compared.", "r²SCAN binds monovalent Cu in halides too weakly against divalent Cu and the metal, by 0.3 to 0.5 eV for each Cu atom in our tests against measurement. So it makes the real CuCl, CuBr and CuI unstable, and halides with less Cu too stable.", "r²SCAN+rVV10 puts Cu's and Ag's filled d levels too high, so such a compound's gap is typically 1 to 2 eV too narrow, and can close."], "structure": {"origin_choice": 2, "cell": {"a": 5.609, "b": 13.975, "c": 24.323}, "sites": [["Cs", "16g", 0.125, 0.125, 0.3007], ["Ag", "8a", 0.125, 0.125, 0.125], ["Cu", "8b", 0.125, 0.125, 0.625], ["Cl", "32h", 0.0991, 0.2679, 0.819]], "relaxed_in": "r²SCAN+rVV10", "before_relaxation": {"source": "a calculated one from the Alexandria database", "space_group": "Fddd", "origin_choice": 2, "cell": {"a": 5.548, "b": 14.741, "c": 25.801}, "sites": [["Cs", "16g", 0.125, 0.125, 0.2987], ["Ag", "8a", 0.125, 0.125, 0.125], ["Cu", "8b", 0.125, 0.125, 0.625], ["Cl", "32h", 0.0953, 0.2717, 0.8198]]}}, "values": {"formation_energy_eV_per_atom": -1.47, "energy_above_hull_meV_per_atom": 47, "cohesive_energy_eV_per_atom": 3.23, "band_gap_eV": 2.21, "gap_is_direct": false, "least_direct_gap_eV": 2.26, "density_g_per_cm3": 4.03, "volume_Å3_per_atom": 29.79, "magnetic_order": "none", "dimensions_of_bonding": 3, "is_polar": false, "nearest_neighbours_Å": {"Cu–Cl": 2.38, "Ag–Cl": 2.55, "Cs–Cl": 3.36}, "neighbours": {"Cs": "8 Cl at 3.36 to 3.75 Å", "Ag": "4 Cl at 2.55 Å and 2 Cu at 2.80 Å [AgCl₄ tetrahedron, angles 105 to 115°]", "Cu": "4 Cl at 2.38 Å and 2 Ag at 2.80 Å [CuCl₄ tetrahedron, angles 102 to 116°]", "Cl": "1 Cu at 2.38 Å, 1 Ag at 2.55 Å (Cu–Cl–Ag 69°) and 4 Cs at 3.36 to 3.75 Å"}, "lowest_mixture_of_other_formulas": [{"formula": "CsAgCl2", "space_group": "Cmcm", "share_of_atoms": 0.5, "formation_energy_eV_per_atom": -1.518, "structure_is_from": "the Materials Project"}, {"formula": "Cs3Cu3Cl8", "space_group": "C2/c", "share_of_atoms": 0.35, "formation_energy_eV_per_atom": -1.496, "structure_is_by_analogy": true}, {"formula": "CsCl", "space_group": "Pm-3m", "share_of_atoms": 0.1, "formation_energy_eV_per_atom": -2.341, "structure_is_from": "the Materials Project"}, {"formula": "Cu", "share_of_atoms": 0.05}], "energy_above_that_mixture_meV_per_atom": 47}, "notes_on_the_results": {"notes": ["Through its 4 Cl, Ag shares edges with 2 Cu. Through its 4 Cl, Cu shares edges with 2 Ag. That count leaves out Cs.", "No moments survive from a start with parallel spins.", "The band gap is indirect, from a point near k = (0.6, 0, 0) to Γ. The least direct gap lies at Γ. Here k is in the reciprocal axes of the conventional cell."], "on_the_method": {"known_error": "On compounds with a large volume per atom in our tests, it missed measured formation enthalpies by 0.06 eV per atom and volumes by 1.7% on average. Its competing phases and elements may have used any of our builds. Put on one zero, their energies agreed within 0.13 meV per atom in nine of ten, but about one magnetic run in fifty ended in another state."}}, "run_times": {"relaxation_and_ground_state": ["The learned potential PET-MAD, first guess at the structure, which DFT may not use (16 atoms): 19 s on 4 vCPUs (AMD EPYC).", "r²SCAN+rVV10 single point (16 atoms, 20 k-points, spin-polarised): 17 s on 4 vCPUs (Intel Xeon).", "r²SCAN+rVV10 single point (16 atoms, 80 k-points): 6 s on 16 vCPUs (Intel Xeon).", "r²SCAN+rVV10 relaxation (16 atoms, 20 k-points, 6 steps): 22 s on 16 vCPUs (AMD EPYC).", "r²SCAN+rVV10 single point with band energies, 2 runs (16 atoms, 20 k-points): 9 s (bands at 20 k-points) and 25 s (bands at 64 k-points) on 16 vCPUs (Intel Xeon).", "Together these used 19 vCPU-minutes."]}}